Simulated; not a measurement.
{"formula": "CuZnMo2O8", "space_group": "P1", "property": "relaxed structure and formation energy", "method": {"name": "r²SCAN+U (U = 3 eV on Cu and 2.7 eV on Mo)", "program": "dft", "known_error": "On oxides, oxysalts and halides of mono- and divalent Cu in our tests, each left out of the fit of its elements' energies, it missed measured formation enthalpies by 0.02 eV per atom on average. Its competing phases and elements may have used any of our builds. Put on one zero, their energies agreed within 0.13 meV per atom in nine of ten, but about one magnetic run in fifty ended in another state."}, "notes": ["The hull is built from a list of measured and predicted phases of these elements, in the same method. Most of those were relaxed by a learned potential and then loosely by DFT, which in a few left the potential's cell as it was.", "The energies of the metals with a U, and of O₂, F₂ and Cl₂, each have a shift that is fitted to measured formation enthalpies.", "A label such as Cu1 counts that element's sites, in the structure's order.", "The formation energy is relative to Cu's fitted energy, hcp Zn, Mo's fitted energy and O₂'s fitted energy.", "Our list of phases has no other structure of this formula, so none was compared.", "The relaxed crystal is itself among the listed phases, one from the Materials Project.", "In our tests on ten oxides and oxychlorides of divalent Cu, the gap in r²SCAN with a U missed measured ones by 0.4 eV on average, and was from 1.0 too narrow to 0.4 too wide.", "r²SCAN+U can choose the wrong magnetic order, or give one to a crystal that really has none."], "caution": "Some of these results are doubtful; see the notes after them.", "values": {"formation_energy_eV_per_atom": -1.71, "energy_above_hull_meV_per_atom": 17, "band_gap_eV": 2.16, "gap_is_direct": true, "least_direct_gap_eV": 2.16, "density_g_per_cm3": 4.33, "volume_Å3_per_atom": 14.33, "magnetic_order": "ferromagnetic", "kind_of_order_is_decided_in_this_method": false, "net_moment_μB_per_formula_unit": 1.0, "dimensions_of_bonding": 3, "is_polar": true, "nearest_neighbours_Å": {"Mo–O": 1.72, "Cu–O": 1.9, "Zn–O": 1.96}, "neighbours": {"Cu1, Cu2 and Cu3": "6 O at 1.90 to 2.41 Å [CuO₆ octahedron, uneven bonds, angles 75 to 106°]", "Zn1 and Zn2": "5 O at 1.96 to 2.11 Å", "Zn3": "6 O at 1.97 to 2.26 Å [ZnO₆ octahedron, uneven bonds, angles 80 to 100°]", "Mo1, Mo2, Mo3, Mo4, Mo5 and Mo6": "4 O at 1.72 to 1.83 Å [MoO₄ tetrahedron, angles 106 to 113°]", "O1, O2, O7, O17, O18 and O24": "1 Mo at 1.72 to 1.76 Å and 1 Cu at 2.02 to 2.18 Å (Mo–O–Cu 137 to 166°)", "O3, O6 and O9": "1 Mo at 1.78 to 1.81 Å, 1 Zn at 1.97 to 2.04 Å and 1 Cu at 2.11 to 2.35 Å", "O4, O11 and O14": "1 Mo at 1.82 to 1.83 Å, 1 Cu at 1.95 to 2.08 Å and 1 Zn at 2.01 to 2.11 Å", "O5, O10, O15 and O20": "1 Mo at 1.75 to 1.76 Å and 1 Cu at 1.90 to 1.93 Å (Mo–O–Cu 147 to 168°)", "O8, O12, O13 and O23": "1 Mo at 1.73 to 1.77 Å and 1 Zn at 1.96 to 2.05 Å (Mo–O–Zn 154 to 166°)", "O16 and O21": "1 Mo at 1.81 to 1.83 Å and 2 Zn at 2.02 to 2.13 Å", "O19": "1 Mo at 1.77 Å, 1 Zn at 1.99 Å (Mo–O–Zn 143°) and 1 Cu at 2.41 Å", "O22": "1 Mo at 1.81 Å, 1 Cu at 1.90 Å (Mo–O–Cu 139°) and 1 Zn at 2.26 Å"}, "shortest_distances_of_other_pairs_Å": {"Cu–Zn": 3.09, "Zn–Zn": 3.12, "Zn–Mo": 3.31, "Cu–Mo": 3.42, "Mo–Mo": 3.84}, "lowest_mixture_of_other_formulas": [{"formula": "CuMoO4", "space_group": "P-1", "share_of_atoms": 0.5, "formation_energy_eV_per_atom": -1.559, "structure_is_from": "the Materials Project"}, {"formula": "ZnMoO4", "space_group": "P2/c", "share_of_atoms": 0.5, "formation_energy_eV_per_atom": -1.896, "structure_is_from": "the Materials Project"}], "energy_above_that_mixture_meV_per_atom": 17}, "structure": {"cell": {"a": 6.9, "b": 8.353, "c": 9.784, "alpha": 99.27, "beta": 106.43, "gamma": 101.37}, "sites": [["Cu", "1a", 0, 0, 0], ["Cu", "1a", 0.2198, 0.6161, 0.5948], ["Cu", "1a", 0.7128, 1.0039, 0.4168], ["Zn", "1a", 0.4318, 0.2014, 0.2196], ["Zn", "1a", 0.4988, 0.4172, 0.7912], ["Zn", "1a", 0.9325, 0.6164, 0.0166], ["Mo", "1a", 0.1663, 0.9208, 0.349], ["Mo", "1a", 0.4424, 0.0069, 0.8804], ["Mo", "1a", 0.4901, 0.6115, 0.1336], ["Mo", "1a", 0.7699, 0.702, 0.6702], ["Mo", "1a", 0.9556, 0.3099, 0.7441], ["Mo", "1a", 0.9752, 0.313, 0.2617], ["O", "1a", 0.021, 0.0329, 0.4302], ["O", "1a", 0.0022, 0.1662, 0.8492], ["O", "1a", 0.0157, 0.8308, 0.1617], ["O", "1a", 0.1094, 0.1759, 0.1798], ["O", "1a", 0.1357, 0.4189, 0.4388], ["O", "1a", 0.2024, 0.4241, 0.7451], ["O", "1a", 0.2165, 0.7622, 0.4358], ["O", "1a", 0.2354, 0.6171, 0.045], ["O", "1a", 0.3197, 0.0382, 0.02], ["O", "1a", 0.3087, 0.8177, 0.7493], ["O", "1a", 0.418, 0.0506, 0.3591], ["O", "1a", 0.4537, 0.1788, 0.7963], ["O", "1a", 0.4785, 0.4401, 0.2184], ["O", "1a", 0.516, 0.5726, 0.6532], ["O", "1a", 0.6233, 0.8011, 0.2647], ["O", "1a", 0.6092, 0.5787, 0.9926], ["O", "1a", 0.6976, 0.0011, 0.9685], ["O", "1a", 0.7228, 0.8616, 0.5848], ["O", "1a", 0.7305, 0.199, 0.2611], ["O", "1a", 0.7954, 0.2032, 0.5668], ["O", "1a", 0.8176, 0.4463, 0.8226], ["O", "1a", 0.9187, 0.7908, 0.8616], ["O", "1a", 0.9279, 0.4585, 0.1569], ["O", "1a", 0.9116, 0.5906, 0.5853]], "relaxed_in": "r²SCAN+U (U = 3 eV on Cu and 2.7 eV on Mo)", "before_relaxation": {"source": "a calculated one from the Materials Project", "space_group": "P1", "cell": {"a": 6.919, "b": 8.571, "c": 10.079, "alpha": 100.69, "beta": 106.46, "gamma": 101.01}, "sites": [["Cu", "1a", 0, 0, 0], ["Cu", "1a", 0.2188, 0.6077, 0.6041], ["Cu", "1a", 0.703, 0.9925, 0.4158], ["Zn", "1a", 0.4249, 0.1895, 0.2281], ["Zn", "1a", 0.4956, 0.4118, 0.7909], ["Zn", "1a", 0.9207, 0.5931, 0.0261], ["Mo", "1a", 0.1601, 0.9038, 0.3537], ["Mo", "1a", 0.4485, 0.0079, 0.8906], ["Mo", "1a", 0.4764, 0.5943, 0.1318], ["Mo", "1a", 0.7656, 0.6988, 0.6704], ["Mo", "1a", 0.9548, 0.3093, 0.7477], ["Mo", "1a", 0.9649, 0.2951, 0.2637], ["O", "1a", 0.0001, 0.0105, 0.4287], ["O", "1a", 0.0118, 0.1805, 0.8606], ["O", "1a", 0.0177, 0.8078, 0.1676], ["O", "1a", 0.1096, 0.1567, 0.1902], ["O", "1a", 0.1269, 0.4095, 0.4372], ["O", "1a", 0.2009, 0.4193, 0.7403], ["O", "1a", 0.2091, 0.7495, 0.4404], ["O", "1a", 0.2157, 0.5869, 0.036], ["O", "1a", 0.3109, 0.0287, 0.0237], ["O", "1a", 0.3269, 0.8185, 0.7582], ["O", "1a", 0.417, 0.0387, 0.3705], ["O", "1a", 0.4515, 0.1764, 0.8084], ["O", "1a", 0.4732, 0.4258, 0.2145], ["O", "1a", 0.5043, 0.567, 0.6478], ["O", "1a", 0.5973, 0.7865, 0.2624], ["O", "1a", 0.6037, 0.5704, 0.9945], ["O", "1a", 0.7119, 0.0134, 0.9844], ["O", "1a", 0.7179, 0.8536, 0.5849], ["O", "1a", 0.7209, 0.185, 0.2711], ["O", "1a", 0.7942, 0.1892, 0.5744], ["O", "1a", 0.8079, 0.4489, 0.8187], ["O", "1a", 0.9074, 0.7969, 0.8582], ["O", "1a", 0.9097, 0.4289, 0.1526], ["O", "1a", 0.9246, 0.5936, 0.5921]]}}, "notes_on_the_results": {"notes": ["DFT reaches this structure both by itself and after a learned potential has taken the relaxation's first steps. No distortion of lower symmetry was looked for, except any that an order of spins or orbitals brings, so the crystal may be unstable against one.", "The lowest orders that were compared lie within 1 meV per magnetic atom of each other, so in this method the crystal would order only below about 10 K, if at all, unless other pairs of spins couple more strongly.", "Through its 6 O, Cu1 shares edges with 2 Zn, and corners with 6 Mo. Through their 6 O, Cu2 and Cu3 each share an edge with 1 Zn, and corners with 6 Mo. Through its 5 O, Zn1 shares edges with 2 Cu, and corners with 5 Mo. Through its 5 O, Zn2 shares edges with 1 Cu and 1 Zn, and corners with 5 Mo. Through its 6 O, Zn3 shares edges with 1 Cu and 1 Zn, and corners with 6 Mo. Through its 4 O, each Mo shares corners with 1 to 4 Cu and 2 to 4 Zn.", "The ZnMoO₄ in the mixture lies 7 meV per atom below a measured form, which is in space group P-1 (COD 1528282).", "The magnetic order is undecided, since the lowest states are too close to rank with confidence.", "Occupations of the d shells' natural orbitals, out of 1 for each spin, with U = 3 eV on Cu and 2.7 eV on Mo: Cu1, majority 0.99 × 4, 0.98 and minority 0.99 × 4, 0.27; Cu2, majority 0.99 × 4, 0.98 and minority 0.99 × 4, 0.25; Cu3, majority 0.99 × 4, 0.98 and minority 0.99 × 4, 0.26; Mo1, 0.41 × 2, 0.40, 0.39, 0.38 in both spins. Other sites are left out.", "The electrons with a U may settle in several states, and this is the lowest that a search found in this cell.", "The band gap is direct, at a point near k = (−0.58, 0.21, 0.26). Both edges of the gap belong to the minority spin. The valence bands are as high at the zone-boundary point k = (0.5, 0, 0), to within 0.01 eV. The conduction bands are as low at the zone-boundary point k = (0, 0.5, −0.5), to within 0.01 eV. Here k is in the reciprocal axes of the conventional cell."]}, "run_times": {"relaxation_and_ground_state": ["The learned potential PET-MAD, first guess at the structure, which DFT may not use (36 atoms): 27 s on 4 vCPUs (AMD EPYC).", "r²SCAN+U single point, 3 runs (36 atoms, spin-polarised): from 46 s (24 k-points) to 1.9 min (96 k-points) on 16 vCPUs, summing to 4.5 min.", "r²SCAN+U single point, 5 runs (36 atoms, spin-polarised): from 28 s (12 k-points, light settings) to 2.0 min (24 k-points) on 4 vCPUs, summing to 7.0 min.", "r²SCAN+U search for the lowest filling of the orbitals (36 atoms, 8 k-points, spin-polarised, light settings): 2.6 min on 16 vCPUs (Intel Xeon).", "r²SCAN+U search for the lowest filling of the orbitals, 2 runs (36 atoms, spin-polarised, light settings): 2.0 min (6 k-points) and 2.8 min (8 k-points) on 4 vCPUs.", "r²SCAN+U relaxation (36 atoms, 24 k-points, spin-polarised, 8 steps): 9 s on one H100 GPU.", "r²SCAN+U relaxation (36 atoms, 12 k-points, spin-polarised, 6 steps): 30 s on 16 vCPUs (AMD EPYC).", "r²SCAN+U single point, 40 runs: from 14 s (36 atoms, 24 k-points, light settings) to 2.7 min (72 atoms, 48 k-points, spin-polarised) on 16 vCPUs (AMD EPYC), summing to 34 min.", "r²SCAN+U single point with band energies, 2 runs (36 atoms, 96 k-points, spin-polarised): 2.2 min (bands at 15 k-points) and 2.7 min (bands at 95 k-points) on 16 vCPUs (AMD EPYC).", "r²SCAN+U single point with band energies (36 atoms, 96 k-points, bands at 69 k-points, spin-polarised): 9 s on one H100 GPU.", "Together these used 13 vCPU-hours and 17 s of an H100."]}}